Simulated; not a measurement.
{"formula": "CaScO(BO3)", "space_group": "Pnma", "property": "Raman spectrum", "method": {"name": "harmonic modes at Γ, from force constants, Born charges and Raman tensors by perturbation theory in r²SCAN, with Placzek's formula for a powder's areas at 532 nm and 300 K, off resonance", "program": "The DFT code, with our own scripts for the modes, their symmetries and their areas", "known_error": "In our tests on 40 insulators, half of 110 measured Raman lines were met within 1.4%, and nine in ten within 7%; the line of largest area was the one that is measured strongest in 8 of 10 crystals (whose spectra we took from memory), and no efficiency was set against a measured one."}, "notes": ["Strongest means of largest area. Widths aren't calculated, and a narrow line may stand taller.", "Only a few kinds of bond are examined in naming a mode's motion, so it may also stretch others.", "The remaining notes are on the crystal's structure and ground state.", "The gap in r²SCAN is typically 20 to 30% too narrow, by our tests."], "caution": "Some of these results are doubtful; see the notes after them.", "structure": {"cell": {"a": 10.273, "b": 3.349, "c": 9.386}, "sites": [["Ca", "4c", 0.089, 0.25, 0.1563], ["Sc", "4c", 0.1085, 0.25, 0.5733], ["B", "4c", 0.1967, 0.25, 0.8649], ["O", "4c", 0.0028, 0.25, 0.3839], ["O", "4c", 0.0636, 0.25, 0.8751], ["O", "4c", 0.2577, 0.25, 0.7339], ["O", "4c", 0.2682, 0.25, 0.9897]], "relaxed_in": "r²SCAN", "starting_structure": "a measured one from the Crystallography Open Database"}, "values": {"lines_allowed_by_symmetry": 42, "strongest_line_cm-1": 446, "strongest_line_percent_of_area": 14, "strongest_line_efficiency_1e-9_per_cm_per_sr": 29, "total_efficiency_1e-9_per_cm_per_sr": 200, "lines": [{"frequency_cm-1": 115, "symmetry": "B2g", "area_percent_of_strongest": 18, "kinetic_energy_and_motion": "O 45%, Sc 26%, Ca 26%"}, {"frequency_cm-1": 117, "symmetry": "B1g", "area_percent_of_strongest": "<1", "kinetic_energy_and_motion": "Ca 55%, O 40%"}, {"frequency_cm-1": 126, "symmetry": "B3g", "area_percent_of_strongest": 18, "kinetic_energy_and_motion": "Ca 53%, O 45%"}, {"frequency_cm-1": 136, "symmetry": "Ag", "area_percent_of_strongest": 96, "kinetic_energy_and_motion": "Sc 69%, O 26%"}, {"frequency_cm-1": 163, "symmetry": "Ag", "area_percent_of_strongest": 3, "kinetic_energy_and_motion": "Ca 56%, O 35%"}, {"frequency_cm-1": 185, "symmetry": "Ag", "area_percent_of_strongest": 2, "kinetic_energy_and_motion": "O 58%, Ca 24%; shifts BO₃ groups"}, {"frequency_cm-1": 186, "symmetry": "B3g", "area_percent_of_strongest": 9, "kinetic_energy_and_motion": "O 55%, Sc 17%, Ca 16%; shifts BO₃ groups"}, {"frequency_cm-1": 199, "symmetry": "B1g", "area_percent_of_strongest": 23, "kinetic_energy_and_motion": "O 52%, Sc 30%"}, {"frequency_cm-1": 214, "symmetry": "B3g", "area_percent_of_strongest": 19, "kinetic_energy_and_motion": "Sc 78%, O 15%; stretches Sc–O"}, {"frequency_cm-1": 216, "symmetry": "Ag", "area_percent_of_strongest": 4, "kinetic_energy_and_motion": "O 47%, Ca 40%"}, {"frequency_cm-1": 220, "symmetry": "B1g", "area_percent_of_strongest": 5, "kinetic_energy_and_motion": "Sc 62%, O 36%; stretches Sc–O"}, {"frequency_cm-1": 220, "symmetry": "B2g", "area_percent_of_strongest": "<1", "kinetic_energy_and_motion": "Ca 49%, Sc 30%, O 19%"}, {"frequency_cm-1": 252, "symmetry": "B1g", "area_percent_of_strongest": 35, "kinetic_energy_and_motion": "O 85%; turns BO₃ groups"}, {"frequency_cm-1": 266, "symmetry": "B3g", "area_percent_of_strongest": 6, "kinetic_energy_and_motion": "O 97%; turns BO₃ groups"}, {"frequency_cm-1": 266, "symmetry": "B2g", "area_percent_of_strongest": 2, "kinetic_energy_and_motion": "Ca 42%, O 34%, Sc 16%"}, {"frequency_cm-1": 273, "symmetry": "B2g", "area_percent_of_strongest": 15, "kinetic_energy_and_motion": "O 39%, Sc 33%, Ca 24%"}, {"frequency_cm-1": 289, "symmetry": "Ag", "area_percent_of_strongest": 5, "kinetic_energy_and_motion": "O 53%, Ca 41%"}, {"frequency_cm-1": 303, "symmetry": "B1g", "area_percent_of_strongest": 12, "kinetic_energy_and_motion": "O 69%, Ca 24%"}, {"frequency_cm-1": 304, "symmetry": "B3g", "area_percent_of_strongest": 1, "kinetic_energy_and_motion": "O 70%, Ca 26%; turns BO₃ groups"}, {"frequency_cm-1": 311, "symmetry": "B2g", "area_percent_of_strongest": 17, "kinetic_energy_and_motion": "Ca 41%, O 28%, Sc 24%"}, {"frequency_cm-1": 332, "symmetry": "Ag", "area_percent_of_strongest": 5, "kinetic_energy_and_motion": "O 49%, Ca 29%, Sc 18%"}, {"frequency_cm-1": 335, "symmetry": "B2g", "area_percent_of_strongest": 23, "kinetic_energy_and_motion": "O 81%"}, {"frequency_cm-1": 367, "symmetry": "Ag", "area_percent_of_strongest": 87, "kinetic_energy_and_motion": "O 62%, Sc 33%; stretches Sc–O"}, {"frequency_cm-1": 405, "symmetry": "B2g", "area_percent_of_strongest": 5, "kinetic_energy_and_motion": "O 92%; stretches Sc–O"}, {"frequency_cm-1": 446, "symmetry": "B1g", "area_percent_of_strongest": 100, "kinetic_energy_and_motion": "O 96%; stretches Sc–O"}, {"frequency_cm-1": 446, "symmetry": "B3g", "area_percent_of_strongest": "<1", "kinetic_energy_and_motion": "O 96%; stretches Sc–O"}, {"frequency_cm-1": 450, "symmetry": "B2g", "area_percent_of_strongest": "<1", "kinetic_energy_and_motion": "Sc 57%, O 31%; stretches Sc–O"}, {"frequency_cm-1": 453, "symmetry": "Ag", "area_percent_of_strongest": 39, "kinetic_energy_and_motion": "Sc 56%, O 42%; stretches Sc–O"}, {"frequency_cm-1": 542, "symmetry": "Ag", "area_percent_of_strongest": 64, "kinetic_energy_and_motion": "O 99%"}, {"frequency_cm-1": 546, "symmetry": "B2g", "area_percent_of_strongest": 5, "kinetic_energy_and_motion": "O 97%; stretches Sc–O"}, {"frequency_cm-1": 609, "symmetry": "B2g", "area_percent_of_strongest": 1, "kinetic_energy_and_motion": "O 89%; bends BO₃ groups"}, {"frequency_cm-1": 619, "symmetry": "Ag", "area_percent_of_strongest": 5, "kinetic_energy_and_motion": "O 91%; bends BO₃ groups"}, {"frequency_cm-1": 636, "symmetry": "Ag", "area_percent_of_strongest": 19, "kinetic_energy_and_motion": "O 87%; bends BO₃ groups"}, {"frequency_cm-1": 641, "symmetry": "B2g", "area_percent_of_strongest": "<1", "kinetic_energy_and_motion": "O 89%; bends BO₃ groups"}, {"frequency_cm-1": 718, "symmetry": "B1g", "area_percent_of_strongest": "<1", "kinetic_energy_and_motion": "B 79%, O 21%; bends BO₃ groups"}, {"frequency_cm-1": 718, "symmetry": "B3g", "area_percent_of_strongest": "<1", "kinetic_energy_and_motion": "B 79%, O 21%; bends BO₃ groups"}, {"frequency_cm-1": 951, "symmetry": "B2g", "area_percent_of_strongest": "<1", "kinetic_energy_and_motion": "O 99%; stretches B–O symmetrically"}, {"frequency_cm-1": 953, "symmetry": "Ag", "area_percent_of_strongest": 26, "kinetic_energy_and_motion": "O 100%; stretches B–O symmetrically"}, {"frequency_cm-1": 1237, "symmetry": "Ag", "area_percent_of_strongest": 11, "kinetic_energy_and_motion": "B 77%, O 23%; stretches B–O antisymmetrically"}, {"frequency_cm-1": 1301, "symmetry": "Ag", "area_percent_of_strongest": 13, "kinetic_energy_and_motion": "B 73%, O 27%; stretches B–O antisymmetrically"}, {"frequency_cm-1": 1328, "symmetry": "B2g", "area_percent_of_strongest": 8, "kinetic_energy_and_motion": "B 72%, O 28%; stretches B–O antisymmetrically"}, {"frequency_cm-1": 1363, "symmetry": "B2g", "area_percent_of_strongest": 3, "kinetic_energy_and_motion": "B 71%, O 29%; stretches B–O antisymmetrically"}], "optical_modes_by_where_symmetry_allows_them": {"Raman": "14Ag + 7B1g + 14B2g + 7B3g", "infrared": "13B1u + 6B2u + 13B3u", "neither Raman nor infrared": "7Au"}, "mean_electronic_permittivity": 3.35}, "ground_state": {"method": "r²SCAN", "program": "dft", "energy_above_hull_meV_per_atom": 0, "magnetic_order": "none"}, "notes_on_the_results": {"notes": ["The line at 136 cm⁻¹ is 96% as strong as the strongest, so a small error could make them change places.", "In the vibration at 446 cm⁻¹, with the largest move of an atom taken as 0.1 Å, the first-order changes of length include −0.09 to +0.09 Å for Sc–O (2.07 to 2.24 Å long, and changing most at 2.07).", "For the three strongest lines, the sites with at least 15% of the kinetic energy are: O1 (95%) in the B1g line at 446 cm⁻¹; Sc (69%) in the Ag line at 136 cm⁻¹; O1 (56%) and Sc (33%) in the Ag line at 367 cm⁻¹. An element's sites are numbered in the structure's order.", "A separate calculation of its harmonic spectrum, by frozen waves, found no imaginary mode at its own wavevectors."]}, "run_times": {"this_property": ["r²SCAN DFPT Γ-point phonons, permittivity and Born charges with their ground state (28 atoms, 32 k-points, further k-points of its own for the field's response): 44 s on 16 vCPUs (AMD EPYC).", "r²SCAN DFPT Raman tensors and χ⁽²⁾ with their ground state (28 atoms, 20 k-points, 24-point k-mesh for the density and further k-points of its own for the field's response): 45 s on 16 vCPUs (AMD EPYC).", "Together these used 24 vCPU-minutes."]}}